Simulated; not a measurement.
{"formula": "Y2PS", "space_group": "P4/mmm", "property": "plasma frequency and Fermi velocity", "method": {"name": "r²SCAN", "program": "The DFT code and BoltzTraP2 26.3.1", "known_error": "In our tests on 28 metals, its plasma frequencies missed the measured ones by 13% in the median and were mostly too high, most of all in the magnets Fe and FeSn, at 1.7 and 2.6 times the measured."}, "notes": ["BoltzTraP2 interpolated the bands from 224 irreducible k-points. The sums over the Fermi surface are at 300 K, without spin–orbit coupling. The plasma frequency is Drude's, unscreened. All electrons are taken to have one mean free path λ, which isn't calculated. Correlations that make electrons heavier are left out."], "structure": {"cell": {"a": 3.962, "c": 5.595}, "sites": [["Y", "1a", 0, 0, 0], ["Y", "1d", 0.5, 0.5, 0.5], ["P", "1b", 0, 0, 0.5], ["S", "1c", 0.5, 0.5, 0]], "relaxed_in": "r²SCAN", "starting_structure": "a calculated one from the Alexandria database"}, "values": {"plasma_frequency_eV": 5.0, "rms_fermi_velocity_1e5_m_per_s": 8.54, "resistivity_times_mean_free_path_1e-16_ohm_m2": 17.2, "lowest_plasma_frequency_eV": 4.92, "highest_plasma_frequency_eV": 5.16, "resistivity_times_mean_free_path_along_best_axis_1e-16_ohm_m2": 16.8, "resistivity_times_mean_free_path_along_worst_axis_1e-16_ohm_m2": 17.4}, "ground_state": {"method": "r²SCAN", "program": "dft", "energy_above_hull_meV_per_atom": 0, "magnetic_order": "none"}, "notes_on_the_results": {"notes": ["The plasma frequency is 4.92 eV in the ab plane and 5.16 along c, with a root mean square of 5.00. On their own k-mesh, these sums have 0.29 states per eV and atom at the Fermi level.", "The resistivity times λ is 17.4 × 10⁻¹⁶ Ω m² in the ab plane and 16.8 along c, with a harmonic mean of 17.2."]}, "run_times": {"this_property": ["r²SCAN single point with band energies, 3 runs (4 atoms, 490 k-points): from 7 s (bands at 90 k-points) to 11 s (bands at 320 k-points) on 4 vCPUs (AMD EPYC), summing to 26 s.", "BoltzTraP2, band interpolation and Boltzmann transport, 2 runs (4 atoms, 4 bands): 8 s (224 irreducible k-points) and 9 s (90 irreducible k-points) on 4 vCPUs (AMD EPYC).", "Together these used 2.9 vCPU-minutes."]}}